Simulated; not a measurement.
{"formula": "MgF2", "space_group": "P4_2/mnm", "property": "a U for most anions' p and metals' d shells, and the gap", "method": {"name": "ACBN0, starting from the crystal as relaxed in r²SCAN", "program": "Octopus 16.4; Quantum ESPRESSO 7.5", "run_in": "PBEsol+U by ACBN0", "as_run": ["Octopus calculated a U, less its J, for each shell below, from its own orbitals and occupations by ACBN0, self-consistently in PBEsol, without spin or spin–orbit coupling and with no atom moved."], "by_quantity": ["band gap: PBEsol with ACBN0's U's"], "in_general": "ACBN0 gives most anions' p shells and most metals' filled or filling d shells a U, from their Hartree–Fock energy, self-consistently in PBEsol without spin–orbit coupling. Its orbitals aren't orthogonalised, which can change gaps by 1 eV. A magnet starts from its ground state's order, and its orbitals' states aren't searched. On 67 crystals, four magnetic, our tests missed measured gaps by 0.5 eV on average, and by up to 2.4. Octopus calculates the U's and the bands, and Quantum ESPRESSO checks the gap with the same U's. Our own scripts read the gaps from them."}, "notes": ["Octopus calculated a U, less its J, for each shell below, from its own orbitals and occupations by ACBN0, self-consistently in PBEsol, without spin or spin–orbit coupling and with no atom moved.", "Hubbard U: F 2p 12.80 eV. No other shell gets one. A state counts towards a U by its share on that shell, so the U is smaller, often by half, where the shell's band mixes with another.", "The band edges were sought on the k-mesh, and at the ground state's own edges and nearest valleys."], "values": {"band_gap_by_ACBN0_in_eV": 12.28, "mean_U_of_the_most_electronegative_anion's_p_shell_by_ACBN0_in_eV": 12.8}, "structure": {"cell": {"a": 4.622, "c": 3.047}, "sites": [["Mg", "2a", 0, 0, 0], ["F", "4f", 0.3029, 0.3029, 0]], "relaxed_in": "r²SCAN", "starting_structure": "a measured one from the Crystallography Open Database"}, "notes_on_the_results": {"notes": ["Band gap: those U's give 12.28 eV (Quantum ESPRESSO, which checks it, gives 12.35 eV). It is direct. In plain PBEsol, on the same structure, the gap is 6.98 eV."]}, "run_times": {"this_calculation": ["Octopus, PBEsol ACBN0 self-consistent DFT+U ground state with a second run without U (6 atoms, 96 k-points, 18×28×28 real-space grid): 90 s on 16 vCPUs (AMD EPYC)."]}}